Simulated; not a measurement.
{"material": "amorphous Si₇₂B₂₈ oxide", "nominal_atomic_percent": {"B": 9.79, "O": 65.03, "Si": 25.17}, "how_its_cells_were_made": "The learned potential PET-MAD-S 1.6 cooled 6 melts of about 102 atoms (starting temperature 4400 to 4500 K) at 120 K/ps, with its pressure corrected to DFT's, to 45% of their starting temperature, and then to 300 K in a few ps. VASP, in r²SCAN+rVV10 without spin, then relaxed each glass's atoms and volume at 0 K. Springs kept the hot anions from pairing. So fast a quench leaves more disorder than a real glass has, and the composition may really crystallise or unmix.", "cell": "Number 4 of 6. One cell's values scatter about the glass's.", "atoms_in_the_cell": {"B": 10, "O": 67, "Si": 26}, "structure": {"method": "A learned potential's quench, last relaxed in r²SCAN+rVV10 by our DFT code.", "cubic_cell_side_angstrom": 11.401, "positions_angstrom": {"B": [[7.5, 9.87, 1.76], [7.55, 10.17, 10.79], [1.43, 6.52, 5.22], [1.76, 9.17, 2.64], [9.2, 4.09, 3.9], [3.96, 11.27, 1.11], [6.86, 1.23, 4.59], [3.77, 2.59, 6.95], [7.83, 5.37, 0.1], [2.28, 1.09, 0.09]], "O": [[5.19, 8.04, 10.78], [6.15, 10.28, 6.55], [7.04, 6.38, 3.51], [11.25, 1.21, 2.33], [11.32, 6.1, 1.71], [9.73, 8.89, 5.77], [4.85, 0.42, 1.97], [7.12, 6.49, 0.44], [4.57, 5.75, 0.39], [7.17, 4.3, 10.96], [4.7, 3.52, 6.63], [7.56, 9.35, 0.5], [0.79, 10.1, 2.42], [10.67, 4.52, 6.87], [0.32, 6.83, 5.94], [6.41, 10.29, 10.04], [3.5, 5.76, 6.82], [6.14, 5.58, 5.9], [11.1, 3.59, 1.11], [8.68, 6.45, 5.49], [3.23, 1.28, 10.52], [9.83, 1.52, 0.19], [2.4, 3.05, 3.75], [1.97, 6.18, 0.03], [10.75, 11.05, 6.9], [2.41, 7.43, 4.99], [8.23, 0.19, 7.44], [3.09, 3.83, 10.67], [9.25, 4.67, 2.68], [7.72, 0.14, 4.74], [5.95, 8.32, 4.79], [1.12, 5.79, 8.18], [7.42, 11.24, 1.87], [0.83, 2.58, 5.86], [7.48, 9.04, 2.84], [2.52, 7.93, 7.98], [3.33, 2.51, 8.25], [0.88, 9.48, 5.51], [10.12, 1.07, 9.01], [9.76, 2.11, 6.6], [2.65, 0.32, 1.15], [1.75, 7.96, 1.99], [4.07, 9.78, 9.02], [5.4, 7.7, 2.05], [5.07, 8.07, 7.3], [6.32, 1.49, 5.85], [5.36, 2.72, 9.92], [6.52, 1.81, 3.42], [7.82, 1.93, 9.96], [1.59, 0.61, 4.21], [8.67, 10.86, 10.47], [10.57, 10.96, 4.26], [4.29, 10.28, 0.24], [1.05, 1.66, 11.39], [9.2, 5.34, 0.24], [3.54, 5.98, 9.37], [1.51, 5.24, 4.78], [6.51, 2.11, 0.84], [9.97, 6.96, 7.69], [8.02, 4.15, 4.61], [7.61, 8.17, 7.03], [2.73, 9.47, 3.59], [3.23, 1.78, 5.98], [3.34, 9.69, 6.27], [10.3, 3.49, 4.42], [2.42, 5.37, 2.38], [4.12, 4.94, 4.41]], "Si": [[3.75, 2.63, 9.8], [7.42, 5.63, 4.89], [11.17, 1.99, 0.92], [1.5, 6.43, 1.56], [3.29, 5.43, 10.86], [2.02, 1.99, 4.94], [11.21, 5.99, 7.23], [6.34, 1.03, 2.01], [2.38, 9.06, 5.12], [2.66, 6.32, 8.08], [4.63, 4.98, 5.96], [10.75, 3.2, 5.95], [5.59, 7.01, 0.57], [9.04, 7.64, 6.52], [6.72, 2.78, 10.78], [9.75, 0.77, 7.48], [3.75, 8.94, 7.67], [4.97, 9.59, 10.36], [10.24, 4.93, 1.42], [7.13, 0.11, 6.29], [10.81, 10.08, 5.61], [6.45, 7.87, 3.29], [2.65, 4.64, 3.79], [9.1, 1.0, 10.26], [6.23, 8.67, 6.36], [0.38, 0.03, 3.28]]}}, "density": {"method": "The volume that VASP's r²SCAN+rVV10 gave after the learned potential's quench.", "known_error": "It was 4% from the measured density (root mean square) in 45 oxide glasses and dense films.", "g_per_cm3": 2.14}, "thermal_conductivity": {"method": "Calculated by the harmonic theory of Allen and Feldman, in r²SCAN+rVV10 without spin, by our plane-wave PAW DFT code. That relaxed the cell's atoms again at its volume, to 0.003 eV/Å, and found its force constants by perturbation theory, at 500 eV and Γ. They were interpolated to 4×4×4 wavevectors, with the long-ranged forces of the Born charges. A mode's diffusivity sums its couplings to the others by the heat flux, and we gave that sum's delta function a Gaussian's standard deviation of 1.6 meV, which is four spacings of the lower half of the modes. The modes have Bose–Einstein statistics, and the structure is frozen at every temperature. Anharmonicity, the long free paths of sound waves, any electrons' heat and a film's interfaces are left out.", "known_error": "It usually reads low, and it failed its check on films. For about 55 bulk oxide glasses at room temperature, it gave a median 0.8 of the measured value, and 0.65 to 1.1 for eight in ten. About a quarter of those were measured as diffusivities, which we multiplied by our own heat capacities. For 19 oxide and nitride films the median was 0.8 too, but that range was 0.5 to 1.6, and it predicted the changes between one laboratory's films no better than assuming none. In–Zn and In–Ga–Zn oxides read 0.45 to 0.75, and no oxide of Hf or Zr could be checked. Other temperatures are nearly unchecked, and the cold values can be much lower still, as Si₃N₄'s was at 100 K.", "at_300_k_w_per_m_k": 0.797, "along_x_y_and_z_at_300_k_w_per_m_k": [0.788, 0.852, 0.752], "by_temperature_w_per_m_k": {"100 K": 0.387, "150 K": 0.541, "200 K": 0.653, "250 K": 0.735, "300 K": 0.797, "400 K": 0.886, "500 K": 0.943, "600 K": 0.981}}, "dielectric_response": {"method": "Perturbation theory in r²SCAN+rVV10 by our DFT code, on a shifted 2×2×2 mesh, with the ions' part from the harmonic modes at Γ. One soft mode can dominate that part in a cell.", "known_error": "These weren't themselves checked against measurements. In 356 oxide cells both constants were a median 2% above those of a method in VASP, whose static constant erred by about 25% against measured oxides. That one was 1.6 to 1.8 times too high for five of nine films with much La or Zr, and only 0.4 to 0.6 of the four highest measured constants, those of Nb₂O₅, SrTa₂O₆, LaLuO₃ and a bismuth borate.", "electronic_dielectric_constant": 2.13, "static_dielectric_constant": 3.65, "mean_born_charges_e": {"B": 2.16, "O": -1.58, "Si": 3.23}}, "run_times": ["r²SCAN+rVV10 relaxation, perturbation theory with a field and Allen–Feldman sums in our DFT code (103 atoms): 516 s on 16 vCPUs (AMD EPYC)."]}